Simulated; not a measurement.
{"formula": "TiNi4Cu", "space_group": "F-43m", "property": "optical response and colour of a metal", "method": {"name": "r²SCAN", "program": "dft", "known_error": "In our tests on 21 metals, its reflectance near 633 nm missed the measured one by 4 percentage points in the median, but by 19 to 28 in copper, TiN and AuAl₂, and in an earlier test by 38 in VN."}, "notes": ["The spectrum is that of independent particles, without local fields or spin–orbit coupling. The free electrons' damping isn't calculated, but taken as 0.1 eV. The transitions between bands are smeared by 0.1 eV, and their lifetimes, which would smooth peaks and dips, are left out.", "A reflectance is a flat surface's at normal incidence, and the colour is that of its mirror reflection in daylight. They and ε are means over polarisations. The film is free-standing and has that mean ε, and the sunlight is AM1.5G. The sphere is far smaller than the wavelength, and a value for a range is a mean over photon energy. The dip is the lowest clear local minimum from 390 to 750 nm, and its place is only rough.", "The lowest plasmon is taken as the first energy at which ε₁ rises through zero with an ε₂ under 2, or under 5 if that zero is sharp. The strongest peak of energy loss can lie far higher. Over 8 eV ε₁ often grazes zero, so the plasmon can be many eV wide, and another zero could have counted. Its energy hasn't been tested against measurement."], "values": {"unscreened_plasma_energy_of_free_electrons_eV": 3.82, "lowest_plasmon_eV": 9.83, "interband_onset_eV": null, "reflectance_percent": {"450 nm": 63, "550 nm": 59, "633 nm": 66, "650 nm": 67}, "permittivity_at_633_nm": {"ε1": -10, "ε2": 23}, "dip_in_reflectance": {"wavelength_nm": 540, "reflectance_percent": 59}, "interband_ε2": {"0.5 eV": 55, "0.75 eV": 98, "1 eV": 57, "1.25 eV": 53, "1.5 eV": 47, "2 eV": 22, "3 eV": 16, "5 eV": 7.3}, "plasmonic_quality_−ε1/ε2_at_633_nm": 0.45, "colour_CIELAB": {"L*": 82, "a*": 3, "b*": -1, "C*": 3}, "sunlight_absorbed_by_an_opaque_piece_percent": 33, "daylight_through_a_10_nm_film_percent": 19, "absorption_of_a_small_sphere_in_water_um2_per_um3": {"400 to 700 nm": 13, "700 to 1350 nm": 3.0}, "mean_interband_ε2_from_800_to_2500_nm": 68}, "structure": {"cell": {"a": 6.53}, "sites": [["Ti", "4a", 0, 0, 0], ["Ni", "16e", 0.6244, 0.6244, 0.6244], ["Cu", "4c", 0.25, 0.25, 0.25]], "relaxed_in": "r²SCAN", "starting_structure": "a calculated one from the Alexandria database"}, "ground_state": {"method": "r²SCAN", "program": "dft", "energy_above_hull_meV_per_atom": 79, "magnetic_order": "none"}, "notes_on_the_results": {"notes": ["The mean ε₁ first rises through zero at 0.38 eV, but with an ε₂ of 42 that is too damped to count as a plasmon. The lowest zero that is sharp, or has little loss, is the plasmon at 9.83 eV.", "Up to 8 eV, the mean ε₂ of the transitions between bands has local peaks of 110 at 0.7 eV and 4.0 at 6.8 eV. It is already over 1 at 0.3 eV, the lowest energy that is looked at, so no onset is given. A clear window, in which it stays under 1 just above the plasmon, is looked for only where the plasmon lies under 5 eV.", "The absorption of a small sphere of it in water has no strong, clear peak between 0.5 and 5 eV, but rises to 69 μm² per μm³ by 5 eV. The sphere's plasmon needs ε₁ near −3.5 and a small ε₂."]}, "run_times": {"this_property": ["r²SCAN single point with independent-particle optics (6 atoms, 1,024 k-points, 101 bands, k·p interpolation between the k-points): 40 s on 4 vCPUs (Intel Xeon)."]}}